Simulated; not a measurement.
{"subject": "A step of wet etching: the Si–Ge bond of SiH₂(OH)–GeH₃, attacked in water by peracetic acid, as an oxidant, with 3 further water molecules", "context": "The cluster is a free molecule that stands for one site of SiGe, with no lattice to hold it. The etchant is met in mixtures of HF, H₂O₂ and acetic acid. Clusters and etchants are crossed systematically, so this needn't be a workable etch, and one step's rate isn't a film's etch rate.", "cluster_smiles": "O[SiH2:1][GeH3:2]", "etchant_smiles": "[OH:3][O:4]C(C)=O", "numbered_atoms": "1 is the centre, 2 leaves it, and 3 or an atom like it attacks, and parts from 4. Protons on N, O, S and halogens are free to move, so the names are of the starting forms.", "total_charge": 0, "method": {"search": "A learned potential (OrbMol-v2), with a correction for the solvent that we fitted to DFT, searched at random for the complexes, intermediates and saddles, with protons passing directly or by way of the other molecules. It kept only paths on which the named etchant breaks the named bond, though a water may bind the centre too, and which leave the cluster's other bonds whole. So an attack by another of the molecules, on another bond or on a capping group may be faster. Most of that search ran on a quicker network that we taught to copy the potential, which then refined the lowest. All structures are closed shells, so no path by way of radicals, or of the solid's own electrons and holes, was searched.", "structures_and_vibrations": "B3LYP-D4 in PySCF, in a C-PCM continuum of water with SMD's radii (but at least 2 Å for metals), then converged the lowest candidates, followed each saddle downhill to both its ends by relaxations in short steps, and gave the vibrations, by differences of its forces. Its basis is def2-SVP on H to F, and def2-TZVP on heavier atoms without the main groups' f functions, with diffuse functions on N, chalcogens and halogens. Every structure, vibration and energy here is from DFT or beyond. ", "energies": "Final energies are single points by PySCF, in the def2-TZVPD basis with density fitting, in SMD's continuum of water at 25 °C, with SMD18's radii for Br and I and at least 2 Å for each metal. Elements past Kr have def2's scalar-relativistic core potentials, and there is no other relativity, no spin–orbit coupling and no counterpoise correction. The second continuum is C-PCM, with 1.2 times the van der Waals radii (1.32 Å for H, and at least 2.4 Å for metals) and no surface tensions. The values in a vacuum are on the same structures. There most ions with two or more negative charges don't bind their last electrons, which only the basis holds in. CCSD(T) is a composite estimate of its basis limit in a vacuum, with ωB97M-V's solvation energy added: Hartree–Fock in quadruple zeta, MP2's correlation extrapolated from triple and quadruple zeta (both by PySCF), and Psi4's DLPNO-CCSD(T) less its local MP2 in triple zeta, with its normal cut-offs, but for a tight one on pairs and looser ones on triples. The bases are jun-cc-pV(n+d)Z for H, B to F and Al to Cl, cc-pwCVnZ for the d block, and aug-cc-pwCVnZ less its highest diffuse shell for the heavier p block, with core potentials from Cu on. The d block's outer cores and the heavier p block's d shells are correlated, and other cores are frozen. On 14 small reactions of ours, the local approximation was 0.014 eV (0.6% of their mean size) from canonical CCSD(T) on average, and at most 0.04 eV (3%), and bound every complex a little too weakly.", "charges_and_bond_orders": "Charges, Wiberg's bond orders (both in intrinsic atomic orbitals) and frontier levels are ωB97M-V's in SMD. Atoms are numbered by their lines in that point's own structure, and angles are in degrees.", "free_energies": "A free energy adds to each method's energy the zero-point and thermal terms of a rigid rotor and harmonic oscillator, with Grimme's free-rotor entropy for soft modes, at 1 mol/L. Each state is the lowest arrangement that was found for it, with no symmetry number or entropy of conformers, so values are for one bond. Changes of conformer and of hydrogen bonds, the moves of protons away from an intermediate's centre or within the reactants' and products' complexes, and a metal's uptake of water are all taken to be fast.", "barriers_and_rates": "The barrier is the largest rise in free energy along the path, from the separate reactants, their complex, or any intermediate that is reached before that rise's top. B3LYP-D4, with estimated thermal terms, judges which minima off the path are so reached. But where such a minimum seemed deep enough to raise the barrier, and its way in lay within about 30 kJ/mol of that top, ωB97M-V at 25 °C settles it for all methods. Every method's barrier is along the path that is lowest by ωB97M-V, which needn't be its own lowest. Rates are Eyring's, with no tunnelling or recrossing. The continuum is that of pure water at 25 °C at every temperature, which is a rough stand-in for a hot or concentrated bath, and its own entropy is counted in the energy. Bringing molecules together costs a gas's entropy here, so a barrier from the separate reactants probably grows too fast with temperature, by roughly 15 kJ/mol in 100 K, and these rates give no reliable activation energy."}, "known_errors": "These calculations missed their check against measurements, in every method. On 31 measured rates of molecules in water, ωB97M-V's barriers are 13 kJ/mol (17%) off on average, which is over a hundredfold in rate. It orders 49 of 53 clearly different pairs of molecules' rates rightly, but its differences are about as far off as the measured ones are large. Against 19 etch rates of Si, Ge and their compounds, each taken as one site's barrier, it's 27 kJ/mol (30%) off, and orders only 16 of 21 clear pairs rightly, so it doesn't predict selectivities. Its 22 activation energies are 30 kJ/mol (51%) too low on average. No molecule tested an oxidation, fluoride's attack on Si, or any bond of Si or Ge but Si–O, and nothing tested HfO₂, ZrO₂, a low-k film or any III–V compound but AlN. For bonds of Ge, ωB97M-V rightly makes SiGe slower than Si in TMAH, but with a barrier 40 kJ/mol (46%) too high. That of Ge in H₂O₂ is 57 (83%) too high, which wrongly makes it slower than Si there, though it really etches far faster. In our oxidations by peroxides, ωB97M-V is on average 14 kJ/mol (about 12% of the barrier) above CCSD(T) at 100 highest saddles whose O–O is over 1.7 Å, by up to 49, but on average level with it at 292 shorter ones. So a barrier with a long O–O is probably too high, and its choice between two mechanisms with unlike O–O lengths is unreliable. The products' complex is the lowest oxidised form that was found, which may lie further steps beyond the last saddle. In our own tests, three new searches in place of the one, with an earlier and less thorough way of following them up, moved 102 barriers by 4 kJ/mol (6%) on average, 13 of them by over 10, and by at most 26. Converging and vibrating the structures again in a triple-zeta basis on every atom moved 21 smaller cases' barriers by 1.2 kJ/mol (1.4%) on average, and by at most 4. The forces leave out the grid's response. Adding it, on a finer grid, moved 34 structures' free energies by 0.3 kJ/mol on average (0.4% of a typical barrier), and by at most 3.", "separate_reactants": {"about": "The zero of every level is the cluster alone at 1 mol/L, and the etchant together with its waters at 1 mol/L, each in the continuum.", "cluster": {"centre": "Si2", "centre's_charge": 0.92, "centre's_neighbours": [{"atoms": "Si2–Ge3", "group": "GeH₃, which leaves", "length_ang": 2.392, "bond_order": 0.96, "charge": 0.18}, {"atoms": "Si2–O1", "group": "OH", "length_ang": 1.669, "bond_order": 0.75, "charge": -0.91, "hydrogen_bonds_accepted": 0, "angle_from_the_leaving_atom": 112}, {"atoms": "Si2–H5", "group": "H", "length_ang": 1.482, "bond_order": 0.93, "charge": -0.16, "angle_from_the_leaving_atom": 111}, {"atoms": "Si2–H6", "group": "H", "length_ang": 1.488, "bond_order": 0.9, "charge": -0.18, "angle_from_the_leaving_atom": 110}], "highest_filled_eV": -9.682, "lowest_empty_eV": 0.951}, "etchant_with_its_waters": {"molecules": "C₂H₄O₃ + 3 H₂O", "highest_filled_eV": -11.032}}, "mechanism": "oxidation in several steps", "lowest_path_found": [{"point": "the reactants' complex", "molecules": "C₂H₄O₃ + GeSiH₆O + 3 H₂O", "free_energy_at_25_C_kJ_per_mol": {"ωB97M-V": 16.9, "PBE0-D3(BJ)": 13.5, "r²SCAN-D4": 13.7, "LC-ωPBE-D3(BJ)": 16.4, "ωB97M-V in C-PCM": 27.3}, "energy_without_thermal_terms_by_ωB97M-V_kJ_per_mol": -37.1, "centre": "Si2", "centre's_charge": 0.9, "centre's_neighbours": [{"atoms": "Si2–Ge3", "group": "GeH₃, which leaves", "length_ang": 2.393, "bond_order": 0.96, "charge": 0.18}, {"atoms": "Si2–O1", "group": "OH", "length_ang": 1.664, "bond_order": 0.74, "charge": -0.89, "hydrogen_bonds_accepted": 1, "angle_from_the_leaving_atom": 113}, {"atoms": "Si2–H13", "group": "H", "length_ang": 1.484, "bond_order": 0.93, "charge": -0.16, "angle_from_the_leaving_atom": 111}, {"atoms": "Si2–H14", "group": "H", "length_ang": 1.488, "bond_order": 0.9, "charge": -0.17, "angle_from_the_leaving_atom": 109}], "imaginary_modes_counted_as_real_per_cm": ["10i"]}, {"point": "saddle 1", "what": "Between the two ends of its descents, Si2–O4 forms, H18 moves from O4 to O11 and H26 moves from O11 to O10.", "unstable_mode_per_cm": "584i", "that_mode_mostly_changes": ["O11–H26", "O10–H26"], "free_energy_at_25_C_kJ_per_mol": {"ωB97M-V": 69.9, "PBE0-D3(BJ)": 65.6, "r²SCAN-D4": 57.3, "LC-ωPBE-D3(BJ)": 67.6, "ωB97M-V in C-PCM": 81.9}, "energy_without_thermal_terms_by_ωB97M-V_kJ_per_mol": 15.5, "centre": "Si2", "centre's_charge": 0.9, "centre's_neighbours": [{"atoms": "Si2–Ge3", "group": "GeH₃, which leaves", "length_ang": 2.416, "bond_order": 0.92, "charge": 0.12}, {"atoms": "Si2–O1", "group": "OH", "length_ang": 1.774, "bond_order": 0.55, "charge": -0.92, "hydrogen_bonds_accepted": 1, "angle_from_the_leaving_atom": 96}, {"atoms": "Si2–O4", "group": "O(O)", "length_ang": 1.979, "bond_order": 0.37, "charge": -0.51, "hydrogen_bonds_accepted": 1, "angle_from_the_leaving_atom": 90}, {"atoms": "Si2–H13", "group": "H", "length_ang": 1.487, "bond_order": 0.9, "charge": -0.18, "angle_from_the_leaving_atom": 113}, {"atoms": "Si2–H14", "group": "H", "length_ang": 1.488, "bond_order": 0.87, "charge": -0.19, "angle_from_the_leaving_atom": 124}], "other_changing_bonds": [{"atoms": "O4–H18", "length_ang": 1.577, "bond_order": 0.17}, {"atoms": "O10–H26", "length_ang": 1.205, "bond_order": 0.42}, {"atoms": "O11–H18", "length_ang": 1.021, "bond_order": 0.67}, {"atoms": "O11–H26", "length_ang": 1.217, "bond_order": 0.41}]}, {"point": "intermediate 1", "what": "an adduct", "molecules": "GeSiC₂H₉O₄⁻ + H₃O⁺ + 2 H₂O", "free_energy_at_25_C_kJ_per_mol": {"ωB97M-V": 66.2, "PBE0-D3(BJ)": 64.0, "r²SCAN-D4": 55.0, "LC-ωPBE-D3(BJ)": 65.6, "ωB97M-V in C-PCM": 77.2}, "energy_without_thermal_terms_by_ωB97M-V_kJ_per_mol": 7.5, "centre": "Si2", "centre's_charge": 0.92, "centre's_neighbours": [{"atoms": "Si2–Ge3", "group": "GeH₃, which leaves", "length_ang": 2.412, "bond_order": 0.92, "charge": 0.12}, {"atoms": "Si2–O1", "group": "OH", "length_ang": 1.795, "bond_order": 0.52, "charge": -0.9, "hydrogen_bonds_accepted": 1, "angle_from_the_leaving_atom": 94}, {"atoms": "Si2–O4", "group": "O(O)", "length_ang": 1.933, "bond_order": 0.4, "charge": -0.54, "hydrogen_bonds_accepted": 1, "angle_from_the_leaving_atom": 92}, {"atoms": "Si2–H13", "group": "H", "length_ang": 1.489, "bond_order": 0.87, "charge": -0.19, "angle_from_the_leaving_atom": 122}, {"atoms": "Si2–H14", "group": "H", "length_ang": 1.488, "bond_order": 0.9, "charge": -0.19, "angle_from_the_leaving_atom": 115}]}, {"point": "saddle 2", "what": "Between the two ends of its descents, H23 moves from O9 to O1 and H24 moves from O10 to O9.", "unstable_mode_per_cm": "365i", "that_mode_mostly_changes": ["O9–H24", "O10–H24"], "free_energy_at_25_C_kJ_per_mol": {"ωB97M-V": 63.4, "PBE0-D3(BJ)": 60.2, "r²SCAN-D4": 50.7, "LC-ωPBE-D3(BJ)": 61.9, "ωB97M-V in C-PCM": 73.4}, "energy_without_thermal_terms_by_ωB97M-V_kJ_per_mol": 8.1, "note": "By ωB97M-V, with the thermal terms, it lies under a neighbouring minimum, and so is no barrier from that side.", "centre": "Si2", "centre's_charge": 0.91, "centre's_neighbours": [{"atoms": "Si2–Ge3", "group": "GeH₃, which leaves", "length_ang": 2.412, "bond_order": 0.92, "charge": 0.12}, {"atoms": "Si2–O1", "group": "OH", "length_ang": 1.805, "bond_order": 0.51, "charge": -0.89, "hydrogen_bonds_accepted": 1, "angle_from_the_leaving_atom": 94}, {"atoms": "Si2–O4", "group": "O(O)", "length_ang": 1.921, "bond_order": 0.41, "charge": -0.54, "hydrogen_bonds_accepted": 1, "angle_from_the_leaving_atom": 93}, {"atoms": "Si2–H13", "group": "H", "length_ang": 1.488, "bond_order": 0.87, "charge": -0.19, "angle_from_the_leaving_atom": 123}, {"atoms": "Si2–H14", "group": "H", "length_ang": 1.487, "bond_order": 0.9, "charge": -0.19, "angle_from_the_leaving_atom": 115}], "other_changing_bonds": [{"atoms": "O1–H23", "length_ang": 1.559, "bond_order": 0.18}, {"atoms": "O9–H23", "length_ang": 1.024, "bond_order": 0.66}, {"atoms": "O9–H24", "length_ang": 1.276, "bond_order": 0.36}, {"atoms": "O10–H24", "length_ang": 1.152, "bond_order": 0.47}]}, {"point": "intermediate 2", "what": "an adduct", "molecules": "GeSiC₂H₁₀O₄ + 3 H₂O", "free_energy_at_25_C_kJ_per_mol": {"ωB97M-V": 29.1, "PBE0-D3(BJ)": 34.2, "r²SCAN-D4": 30.5, "LC-ωPBE-D3(BJ)": 31.4, "ωB97M-V in C-PCM": 31.0}, "energy_without_thermal_terms_by_ωB97M-V_kJ_per_mol": -24.1, "centre": "Si2", "centre's_charge": 0.85, "centre's_neighbours": [{"atoms": "Si2–Ge3", "group": "GeH₃, which leaves", "length_ang": 2.393, "bond_order": 0.96, "charge": 0.17}, {"atoms": "Si2–O1", "group": "OH₂", "length_ang": 2.143, "bond_order": 0.28, "charge": -0.73, "hydrogen_bonds_accepted": 0, "angle_from_the_leaving_atom": 88}, {"atoms": "Si2–O4", "group": "O(O)", "length_ang": 1.801, "bond_order": 0.52, "charge": -0.53, "hydrogen_bonds_accepted": 1, "angle_from_the_leaving_atom": 100}, {"atoms": "Si2–H13", "group": "H", "length_ang": 1.476, "bond_order": 0.91, "charge": -0.15, "angle_from_the_leaving_atom": 121}, {"atoms": "Si2–H14", "group": "H", "length_ang": 1.478, "bond_order": 0.92, "charge": -0.16, "angle_from_the_leaving_atom": 117}]}, {"point": "saddle 3", "what": "Between the two ends of its descents, Si2–O5 forms, Ge3–O4 forms, Si2–Ge3 breaks and O4–O5 breaks.", "unstable_mode_per_cm": "493i", "that_mode_mostly_changes": ["O4–O5", "Ge3–O4"], "free_energy_at_25_C_kJ_per_mol": {"ωB97M-V": 81.2, "PBE0-D3(BJ)": 69.8, "r²SCAN-D4": 39.3, "LC-ωPBE-D3(BJ)": 102.1, "ωB97M-V in C-PCM": 85.6}, "energy_without_thermal_terms_by_ωB97M-V_kJ_per_mol": 27.0, "centre": "Si2", "centre's_charge": 0.98, "centre's_neighbours": [{"atoms": "Si2–Ge3", "group": "GeH₃, which leaves", "length_ang": 2.507, "bond_order": 0.7, "charge": 0.22}, {"atoms": "Si2–O1", "group": "OH₂", "length_ang": 1.911, "bond_order": 0.4, "charge": -0.72, "hydrogen_bonds_accepted": 0, "angle_from_the_leaving_atom": 89}, {"atoms": "Si2–O4", "group": "O(O)", "length_ang": 1.724, "bond_order": 0.62, "charge": -0.57, "hydrogen_bonds_accepted": 0, "angle_from_the_leaving_atom": 71}, {"atoms": "Si2–O5", "group": "O(C)(O)", "length_ang": 2.847, "bond_order": 0.06, "charge": -0.35, "hydrogen_bonds_accepted": 0, "angle_from_the_leaving_atom": 104}, {"atoms": "Si2–H13", "group": "H", "length_ang": 1.478, "bond_order": 0.89, "charge": -0.18, "angle_from_the_leaving_atom": 133}, {"atoms": "Si2–H14", "group": "H", "length_ang": 1.48, "bond_order": 0.9, "charge": -0.17, "angle_from_the_leaving_atom": 113}], "other_changing_bonds": [{"atoms": "Ge3–O4", "length_ang": 2.55, "bond_order": 0.19}, {"atoms": "O4–O5", "length_ang": 1.675, "bond_order": 0.68}]}, {"point": "the products' complex", "molecules": "GeSiH₆O₂ + C₂H₄O₂ + 3 H₂O", "free_energy_at_25_C_kJ_per_mol": {"ωB97M-V": -448.1, "PBE0-D3(BJ)": -430.9, "r²SCAN-D4": -436.2, "LC-ωPBE-D3(BJ)": -443.2, "ωB97M-V in C-PCM": -440.7}, "energy_without_thermal_terms_by_ωB97M-V_kJ_per_mol": -512.3, "centre": "Si2", "centre's_charge": 1.38, "centre's_neighbours": [{"atoms": "Si2–Ge3", "group": "GeH₃(O), which leaves", "length_ang": 3.193, "bond_order": 0, "charge": 0.82}, {"atoms": "Si2–O1", "group": "OH", "length_ang": 1.639, "bond_order": 0.8, "charge": -0.93, "hydrogen_bonds_accepted": 0}, {"atoms": "Si2–O4", "group": "O(Ge)", "length_ang": 1.644, "bond_order": 0.73, "charge": -0.97, "hydrogen_bonds_accepted": 1}, {"atoms": "Si2–H13", "group": "H", "length_ang": 1.48, "bond_order": 0.87, "charge": -0.2}, {"atoms": "Si2–H14", "group": "H", "length_ang": 1.484, "bond_order": 0.85, "charge": -0.22}]}], "barrier": {"at_25_C_kJ_per_mol": {"ωB97M-V": 81.2, "PBE0-D3(BJ)": 69.8, "r²SCAN-D4": 57.3, "LC-ωPBE-D3(BJ)": 102.1, "ωB97M-V in C-PCM": 85.6}, "range_over_the_methods_kJ_per_mol": 44.8, "that_range_as_percent_of_ωB97M-V's_barrier": 55, "by_ωB97M-V_it_runs": "from the separate reactants to saddle 3", "its_parts_by_ωB97M-V_kJ_per_mol": {"energy_in_a_vacuum": 36.1, "the_continuum": -9.1, "zero_point_energy": 4.3, "thermal_enthalpy": 1.7, "minus_T_times_entropy": 48.1}, "the_same_rise_by_the_structures'_B3LYP-D4_kJ_per_mol": 63.6}, "rates": [{"celsius": 25, "barrier_by_ωB97M-V_kJ_per_mol": 81.2, "log10_of_the_rate_per_second_with_1_mol_per_L_of_etchant": {"ωB97M-V": -1.4, "PBE0-D3(BJ)": 0.6, "r²SCAN-D4": 2.8, "LC-ωPBE-D3(BJ)": -5.1, "ωB97M-V in C-PCM": -2.2}, "log10_of_the_dilute_rate_constant_from_the_separate_reactants_by_ωB97M-V_L_per_mol_s": -1.4}, {"celsius": 80, "barrier_by_ωB97M-V_kJ_per_mol": 90.6, "log10_of_the_rate_per_second_with_1_mol_per_L_of_etchant": {"ωB97M-V": -0.5, "PBE0-D3(BJ)": 1.1, "r²SCAN-D4": 2.8, "LC-ωPBE-D3(BJ)": -3.6, "ωB97M-V in C-PCM": -1.2}}], "another_path": {"mechanism": "oxidation in one step", "points": ["the reactants' complex", {"point": "saddle 4", "what": "Between the two ends of its descents, Si2–O4 forms, Ge3–O4 forms, Si2–Ge3 breaks, O4–O5 breaks and H18 moves from O4 to O11.", "unstable_mode_per_cm": "466i", "that_mode_mostly_changes": ["O4–O5", "Ge3–O4", "Si2–O4"], "free_energy_at_25_C_kJ_per_mol": {"ωB97M-V": 95.9, "PBE0-D3(BJ)": 83.3, "r²SCAN-D4": 55.4, "LC-ωPBE-D3(BJ)": 113.4, "ωB97M-V in C-PCM": 108.3}, "energy_without_thermal_terms_by_ωB97M-V_kJ_per_mol": 33.9, "centre": "Si2", "centre's_charge": 1.01, "centre's_neighbours": [{"atoms": "Si2–Ge3", "group": "GeH₃, which leaves", "length_ang": 2.474, "bond_order": 0.75, "charge": 0.14}, {"atoms": "Si2–O1", "group": "OH", "length_ang": 1.692, "bond_order": 0.7, "charge": -0.9, "hydrogen_bonds_accepted": 1, "angle_from_the_leaving_atom": 121}, {"atoms": "Si2–O4", "group": "O(O)", "length_ang": 1.877, "bond_order": 0.43, "charge": -0.52, "hydrogen_bonds_accepted": 1, "angle_from_the_leaving_atom": 75}, {"atoms": "Si2–H13", "group": "H", "length_ang": 1.492, "bond_order": 0.87, "charge": -0.2, "angle_from_the_leaving_atom": 122}, {"atoms": "Si2–H14", "group": "H", "length_ang": 1.529, "bond_order": 0.78, "charge": -0.26, "angle_from_the_leaving_atom": 87}], "other_changing_bonds": [{"atoms": "Ge3–O4", "length_ang": 2.705, "bond_order": 0.12}, {"atoms": "O4–O5", "length_ang": 1.597, "bond_order": 0.79}]}, "the products' complex"], "barrier_at_25_C_kJ_per_mol": {"ωB97M-V": 95.9, "PBE0-D3(BJ)": 83.3, "r²SCAN-D4": 55.4, "LC-ωPBE-D3(BJ)": 113.4, "ωB97M-V in C-PCM": 108.3}}, "net_reaction": {"about": "That bond's reaction with the neutral reagent, between separate molecules in the continuum with no explicit water, each at 1 mol/L but for water, which is pure. The path's own products may differ from these, as by taking up water. Against eight measured equilibria, ωB97M-V's net reactions are 28 kJ/mol (109%) too favourable for the four in which HF replaces a borate's OH, and 6 (47%) off on average for the rest.", "smiles": "CC(=O)OO + O[SiH2][GeH3] >> CC(=O)O + O[SiH2][O][GeH3]", "free_energy_at_25_C_kJ_per_mol": {"ωB97M-V": -464.9, "PBE0-D3(BJ)": -440.8, "r²SCAN-D4": -445.0, "LC-ωPBE-D3(BJ)": -458.6, "CCSD(T)": -468.9, "ωB97M-V in C-PCM": -460.0}, "energy_without_thermal_terms_by_ωB97M-V_kJ_per_mol": -471.9}, "other_saddles_or_held_points": {"about": "These are the structures' own B3LYP-D4 energies, with no thermal terms, above the reactants' complex. None is on the paths above.", "list": [{"between": ["the products' complex", "intermediate 1"], "is_a_saddle": true, "energy_kJ_per_mol": 60.0, "changing_bonds_ang": ["O–H 1.44", "Si–Ge 2.47", "Si–O 1.83", "Ge–O 2.70", "O–O 1.59", "O–H 1.06"]}]}, "starts_in_the_search": 7743, "series": ["Si–GeH₃, with H or OH on the centre, in which what changes is the number of OH groups on the centre", "MH₂(OH)–M′H₃, in which what changes is the elements M and M′", "SiH₂(OH)–GeH₃ with each etchant"], "structures_ang": {"the separate cluster": ["O 0.333 -1.542 1.382", "Si -0.451 -0.952 0.032", "Ge 0.114 1.328 -0.421", "H 1.301 -1.498 1.406", "H -1.893 -1.094 0.346", "H -0.136 -1.789 -1.157", "H 1.632 1.480 -0.653", "H -0.284 2.247 0.753", "H -0.616 1.819 -1.689"], "the reactants' complex": ["O 1.082 -0.094 2.012", "Si 0.422 1.231 2.772", "Ge -0.784 2.645 1.266", "O 0.062 -2.509 1.914", "O 0.458 -2.795 0.569", "C -0.338 -2.220 -0.361", "C 0.128 -2.557 -1.743", "O -1.284 -1.514 -0.075", "O 0.478 1.386 -2.148", "O -2.048 0.298 -2.050", "O 2.128 0.156 -0.378", "H -0.446 1.034 -2.121", "H -0.481 0.688 3.816", "H 1.490 2.021 3.443", "H 0.158 3.306 0.238", "H -1.868 1.867 0.495", "H -1.475 3.774 2.063", "H 0.445 -1.583 2.045", "H 0.922 -3.314 -1.737", "H 0.504 -1.632 -2.206", "H -0.735 -2.907 -2.328", "H 0.406 2.295 -1.821", "H 1.486 0.012 1.093", "H -1.890 -0.379 -1.355", "H -2.641 0.942 -1.633", "H 2.324 -0.722 -0.739", "H 1.501 0.572 -1.029"], "saddle 1": ["O 1.296 -0.897 2.516", "Si 0.805 -0.861 0.811", "Ge -1.365 0.134 1.182", "O 0.626 -0.551 -1.135", "O -0.629 -1.008 -1.670", "C -0.518 -2.106 -2.441", "C -1.867 -2.544 -2.935", "O 0.537 -2.657 -2.688", "O 1.696 1.759 2.896", "O 0.738 3.055 0.838", "O 0.815 2.027 -1.352", "H 0.678 -1.318 3.133", "H 0.748 -2.326 0.561", "H 2.034 -0.091 0.475", "H -1.424 0.887 2.537", "H -1.828 1.142 0.105", "H -2.482 -0.941 1.263", "H 0.689 1.014 -1.321", "H -1.815 -2.683 -4.025", "H -2.655 -1.825 -2.680", "H -2.097 -3.520 -2.478", "H 1.583 0.770 2.856", "H 2.649 1.906 2.992", "H 1.129 2.510 1.604", "H -0.190 3.224 1.071", "H 0.767 2.513 -0.237", "H 0.080 2.385 -1.878"], "intermediate 1": ["O 0.955 -1.127 2.602", "Si 0.764 -1.137 0.817", "Ge -1.437 -0.153 0.882", "O 0.889 -0.917 -1.099", "O -0.127 -1.698 -1.756", "C -0.698 -1.086 -2.805", "C -1.786 -1.939 -3.391", "O -0.373 0.017 -3.202", "O 1.254 1.398 3.259", "O 1.511 2.770 1.213", "O 0.814 1.861 -1.046", "H 0.279 -1.610 3.103", "H 1.999 -0.314 0.703", "H 0.797 -2.615 0.651", "H -1.420 1.214 1.614", "H -2.129 0.105 -0.478", "H -2.418 -1.033 1.705", "H -0.060 2.201 -1.291", "H -2.752 -1.485 -3.119", "H -1.753 -2.968 -3.013", "H -1.698 -1.928 -4.487", "H 0.460 1.693 3.734", "H 1.115 0.414 3.076", "H 1.382 2.137 2.078", "H 1.210 2.330 0.318", "H 2.456 2.986 1.132", "H 0.768 0.884 -1.204"], "saddle 2": ["O 1.097 -1.051 2.546", "Si 0.840 -1.090 0.760", "Ge -1.401 -0.212 0.909", "O 0.888 -0.881 -1.149", "O -0.122 -1.701 -1.769", "C -0.747 -1.111 -2.799", "C -1.820 -2.003 -3.353", "O -0.475 0.003 -3.207", "O 1.264 1.431 3.228", "O 1.476 2.807 1.240", "O 0.698 1.918 -1.058", "H 0.472 -1.568 3.078", "H 2.033 -0.215 0.603", "H 0.935 -2.568 0.620", "H -1.425 1.141 1.664", "H -2.144 0.034 -0.426", "H -2.314 -1.152 1.744", "H 0.685 0.948 -1.241", "H -2.795 -1.574 -3.069", "H -1.750 -3.027 -2.964", "H -1.754 -2.005 -4.450", "H 0.447 1.683 3.688", "H 1.179 0.433 3.017", "H 1.361 2.124 2.161", "H 1.153 2.391 0.363", "H 2.417 3.021 1.125", "H -0.199 2.224 -1.261"], "intermediate 2": ["O 1.056 -1.097 2.685", "Si 0.811 -1.066 0.556", "Ge -1.366 -0.137 0.906", "O 0.922 -0.944 -1.238", "O -0.085 -1.784 -1.832", "C -0.786 -1.153 -2.799", "C -1.843 -2.058 -3.357", "O -0.572 -0.008 -3.136", "O 1.305 1.403 3.480", "O 1.362 2.894 1.205", "O 0.808 1.981 -1.336", "H 0.375 -1.559 3.201", "H 2.019 -0.223 0.649", "H 0.934 -2.534 0.680", "H -1.275 1.247 1.580", "H -2.161 0.031 -0.406", "H -2.193 -1.046 1.845", "H 0.650 1.048 -1.588", "H -2.819 -1.694 -2.998", "H -1.706 -3.099 -3.040", "H -1.831 -1.985 -4.454", "H 0.533 1.720 3.973", "H 1.118 -0.165 3.061", "H 1.313 1.936 2.643", "H 1.159 2.499 0.322", "H 2.220 3.331 1.093", "H 0.051 2.464 -1.700"], "saddle 3": ["O 1.787 0.061 1.493", "Si 0.556 -0.860 0.359", "Ge -1.279 -0.268 1.961", "O -0.958 -1.231 -0.378", "O -0.817 -1.897 -1.909", "C -1.002 -0.999 -2.848", "C -0.924 -1.593 -4.236", "O -1.220 0.196 -2.658", "O -0.885 2.183 -0.716", "O 1.332 2.550 0.857", "O 1.789 -0.505 4.062", "H 1.708 1.061 1.340", "H 1.177 -0.127 -0.764", "H 1.172 -2.174 0.647", "H -0.968 1.153 2.482", "H -2.754 -0.303 1.524", "H -1.110 -1.254 3.145", "H 0.888 -0.785 4.296", "H -0.698 -2.666 -4.222", "H -0.148 -1.053 -4.800", "H -1.890 -1.423 -4.736", "H -0.974 1.428 -1.341", "H 1.792 -0.121 2.486", "H -1.140 2.964 -1.228", "H 2.045 2.932 0.321", "H 0.560 2.462 0.240", "H 1.960 0.270 4.621"], "the products' complex": ["O -1.976 2.124 0.556", "Si -0.815 1.872 1.685", "Ge 0.926 -0.717 2.364", "O -0.549 0.263 1.891", "O 1.228 0.666 -1.552", "C 1.691 -0.463 -1.379", "C 3.163 -0.724 -1.239", "O 0.949 -1.547 -1.320", "O -1.611 -1.305 -1.585", "O -2.510 -1.461 0.995", "O -1.335 1.419 -1.962", "H -1.770 1.911 -0.393", "H -1.346 2.462 2.934", "H 0.466 2.512 1.297", "H 1.038 -0.615 3.891", "H 0.596 -2.132 1.881", "H 2.118 -0.082 1.638", "H -1.868 -0.822 1.382", "H 3.349 -1.454 -0.439", "H 3.528 -1.163 -2.183", "H 3.702 0.210 -1.044", "H -1.747 -0.367 -1.836", "H -0.057 -1.378 -1.430", "H -3.379 -1.049 1.119", "H -1.998 -1.384 -0.676", "H -0.375 1.184 -1.894", "H -1.419 2.039 -2.702"], "saddle 4": ["O 0.324 -1.943 0.624", "Si -0.391 -1.140 1.930", "Ge -2.729 -0.341 1.800", "O -0.264 0.558 1.140", "O 1.126 1.339 1.067", "C 1.994 0.942 0.161", "C 3.199 1.843 0.097", "O 1.847 -0.034 -0.573", "O 0.710 1.109 -2.931", "O -1.533 -1.920 -1.455", "O -1.237 0.619 -1.324", "H 0.876 -1.338 0.078", "H 0.531 -0.730 3.028", "H -0.947 -2.419 2.556", "H -3.187 1.005 1.192", "H -3.537 -1.458 1.088", "H -3.199 -0.342 3.280", "H -0.848 0.685 -0.388", "H 3.233 2.554 0.930", "H 4.104 1.219 0.083", "H 3.147 2.397 -0.855", "H 1.409 0.628 -2.449", "H 0.621 0.652 -3.783", "H -0.913 -2.133 -0.716", "H -2.407 -2.212 -1.148", "H -1.436 -0.387 -1.444", "H -0.490 0.846 -1.990"]}, "run_times": ["search by a learned potential (OrbMol-v2) plus a model of solvation (27 atoms): 676 s on 32 vCPUs (AMD EPYC).", "convergence of saddles, with the descents to their ends, by B3LYP-D4 in C-PCM water, in PySCF, 5 runs (27 atoms): 765 to 1,404 s each on 8 vCPUs (Intel Xeon).", "relaxation of the lowest candidates by B3LYP-D4 in C-PCM water, in PySCF, 4 runs (27 atoms): 468 to 558 s each on 8 vCPUs (AMD EPYC, Intel Xeon).", "vibrations by B3LYP-D4 in C-PCM water, in PySCF, 9 runs (18 to 27 atoms): 214 to 1,363 s each on 16 vCPUs (AMD EPYC, Intel Xeon).", "search by a learned potential (OrbMol-v2) plus a model of solvation, 4 runs (8 to 10 atoms): 22 to 279 s each on 4 vCPUs (AMD EPYC).", "relaxation of the lowest candidates by B3LYP-D4 in C-PCM water, in PySCF, 5 runs (8 to 18 atoms): 30 to 246 s each on 4 vCPUs (AMD EPYC).", "vibrations by B3LYP-D4 in C-PCM water, in PySCF, 4 runs (8 to 10 atoms): 50 to 149 s each on 4 vCPUs (AMD EPYC).", "search by a learned potential (OrbMol-v2) plus a model of solvation (18 atoms): 634 s on 16 vCPUs (AMD EPYC).", "def2-TZVPD single points in PySCF, in four functionals in SMD water, and in ωB97M-V also in C-PCM and a vacuum, 13 runs (8 to 27 atoms): 44 to 1,466 s each on 4 vCPUs (AMD EPYC, Intel Xeon)."]}